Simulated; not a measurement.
{"formula": "AgAl8", "space_group": "I4/mmm", "property": "relaxed structure and formation energy", "method": {"name": "r²SCAN", "program": "dft", "known_error": "On alloys and other crystals with few anions or none in our tests, it missed measured formation enthalpies by 0.05 eV per atom and volumes by 1.5% on average. Its competing phases and elements may have used any of our builds. Put on one zero, their energies agreed within 0.13 meV per atom in nine of ten, but about one magnetic run in fifty ended in another state."}, "notes": ["A learned potential took the relaxation's first steps, and DFT finished it. No distortion of lower symmetry was looked for, except any that an order of spins or orbitals brings, so the crystal may be unstable against one.", "The hull is built from a list of measured and predicted phases of these elements, in the same method. Most of those were relaxed by a learned potential and then loosely by DFT, which in a few left the potential's cell as it was.", "In our tests the cohesive energies of 22 transition metals missed by 0.4 eV per atom on average, and a compound carries its elements' errors in proportion.", "The states at the Fermi level are averaged over about 0.1 eV.", "A label such as Al1 counts that element's sites, in the structure's order.", "The formation energy is relative to fcc Ag and fcc Al.", "Our list of phases has no other structure of this formula, so none was compared."], "structure": {"cell": {"a": 8.53, "c": 3.989}, "sites": [["Ag", "2a", 0, 0, 0], ["Al", "8h", 0.3331, 0.3331, 0], ["Al", "8i", 0.3335, 0, 0]], "relaxed_in": "r²SCAN", "before_relaxation": {"source": "a calculated one from the Alexandria database", "space_group": "I4/mmm", "cell": {"a": 8.647, "c": 4.004}, "sites": [["Ag", "2a", 0, 0, 0], ["Al", "8h", 0.3331, 0.3331, 0], ["Al", "8i", 0.3341, 0, 0]]}}, "values": {"formation_energy_eV_per_atom": 0.026, "energy_above_hull_meV_per_atom": 35, "cohesive_energy_eV_per_atom": 3.49, "band_gap_eV": 0.0, "states_at_fermi_level_per_eV_per_atom": 0.32, "unenhanced_sommerfeld_coefficient_mJ_per_K2_per_mol_of_atoms": 0.76, "density_g_per_cm3": 3.7, "volume_Å3_per_atom": 16.12, "magnetic_order": "none", "dimensions_of_bonding": 3, "is_polar": false, "nearest_neighbours_Å": {"Ag–Al": 2.83, "Al–Al": 2.83}, "neighbours": {"Ag": "12 Al (8 at 2.83 and 4 at 2.84 Å) [cuboctahedron]", "Al1": "10 Al (6 at 2.83, 2 at 2.84 and 2 at 2.85 Å) and 2 Ag at 2.83 Å [cuboctahedron]", "Al2": "11 Al (8 at 2.83 and 3 at 2.84 Å) and 1 Ag at 2.84 Å [cuboctahedron]"}, "shortest_distances_of_other_pairs_Å": {"Ag–Ag": 3.99}, "lowest_mixture_of_other_formulas": [{"formula": "Al", "share_of_atoms": 0.778}, {"formula": "AgAl", "space_group": "Pmmn", "share_of_atoms": 0.222, "formation_energy_eV_per_atom": -0.043, "structure_is_from": "Alexandria"}], "energy_above_that_mixture_meV_per_atom": 35}, "notes_on_the_results": {"notes": ["The relaxed crystal is itself among the listed phases, one from Alexandria.", "No moments survive from a start with parallel spins."]}, "run_times": {"relaxation_and_ground_state": ["The learned potential PET-MAD, first guess at the structure, which DFT may not use (9 atoms): 15 s on 4 vCPUs (AMD EPYC).", "r²SCAN single point, 4 runs (9 atoms): from 4 s (320 k-points, light settings) to 9 s (648 k-points) on 4 vCPUs, summing to 23 s.", "r²SCAN relaxation (9 atoms, 320 k-points, 5 steps): 21 s on 4 vCPUs (AMD EPYC 7R43).", "r²SCAN single point with band energies (9 atoms, 320 k-points, bands at 150 k-points): 20 s on 4 vCPUs (Intel Xeon Platinum 8488C).", "Together these used 5.3 vCPU-minutes."]}}